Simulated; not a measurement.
{"formula": "Sc4MgGa5", "space_group": "P4/mmm", "property": "electric field gradients and quadrupole couplings", "method": {"name": "r²SCAN", "program": "dft", "known_error": "In our tests on 74 crystals, 83 quadrupole couplings of various elements lay typically 10% from the measured ones, and within 25% four times in five, though small ones can be far off."}, "notes": ["The gradients are for atoms at rest. Vzz is the tensor's principal value of largest size. A coupling is the size of eQVzz/h, for the isotope's tabulated quadrupole moment Q (Stone, IAEA, INDC(NDS)-0833, 2021). A site's number counts its element's sites in the structure's order."], "caution": "Some of these results are doubtful; see the notes after them.", "structure": {"cell": {"a": 3.339, "c": 16.697}, "sites": [["Sc", "2g", 0, 0, 0.1961], ["Sc", "2g", 0, 0, 0.3996], ["Mg", "1a", 0, 0, 0], ["Ga", "1d", 0.5, 0.5, 0.5], ["Ga", "2h", 0.5, 0.5, 0.0955], ["Ga", "2h", 0.5, 0.5, 0.2998]], "relaxed_in": "r²SCAN", "starting_structure": "a calculated one from the Alexandria database"}, "values": {"sites": {"Sc1": {"Vzz_1e21_V_per_m2": 0.77, "asymmetry": 0.0, "isotope": "45Sc", "quadrupole_coupling_size_MHz": 4.1, "highest_NQR_line_MHz": 0.878}, "Sc2": {"Vzz_1e21_V_per_m2": 0.37, "asymmetry": 0.0, "isotope": "45Sc", "quadrupole_coupling_size_MHz": 1.97, "highest_NQR_line_MHz": 0.422}, "Mg": {"Vzz_1e21_V_per_m2": -0.42, "asymmetry": 0.0, "isotope": "25Mg", "quadrupole_coupling_size_MHz": 2.0, "highest_NQR_line_MHz": 0.601}, "Ga1": {"Vzz_1e21_V_per_m2": 0.46, "asymmetry": 0.0, "Vzz_axis": "along c", "isotope": "69Ga", "quadrupole_coupling_size_MHz": 1.91, "highest_NQR_line_MHz": 0.955}, "Ga2": {"Vzz_1e21_V_per_m2": -0.08, "asymmetry": 0.0, "Vzz_axis": "along c (towards a neighbouring Ga)", "isotope": "69Ga", "quadrupole_coupling_size_MHz": 0.321, "highest_NQR_line_MHz": 0.161}, "Ga3": {"Vzz_1e21_V_per_m2": -0.3, "asymmetry": 0.0, "Vzz_axis": "along c", "isotope": "69Ga", "quadrupole_coupling_size_MHz": 1.23, "highest_NQR_line_MHz": 0.613}}}, "ground_state": {"method": "r²SCAN", "program": "dft", "energy_above_hull_meV_per_atom": 96, "magnetic_order": "none"}, "notes_on_the_results": {"notes": ["At Ga2, a coarser mesh of k-points changes the gradient by 26%.", "At Ga3, a coarser mesh of k-points changes the gradient by 6%.", "By Löwdin's projections, Ga1's p orbital along the axis of Vzz holds 0.82 electrons, and the two across it 0.83 each on average; Ga2's p orbital along the axis of Vzz holds 0.90 electrons, and the two across it 0.90 each on average; Ga3's p orbital along the axis of Vzz holds 0.83 electrons, and the two across it 0.83 each on average. These counts move charge from anions to cations, so they compare only between sites with like neighbours, and to about 0.03 electron. In our tests an imbalance of under 0.2 electron followed the gradient poorly.", "At Sc1, Sc2 and Mg, a coarser mesh of k-points may change the gradient by up to a quarter, or by 0.04 × 10²¹ V/m² where it is small."]}, "run_times": {"this_property": ["r²SCAN single point with electric field gradients (10 atoms, 2,166 k-points): 14 s on 16 vCPUs (AMD EPYC).", "r²SCAN single point with electric field gradients (10 atoms, 1,024 k-points): 33 s on 4 vCPUs (AMD EPYC).", "r²SCAN single point (10 atoms, 484 k-points): 17 s on 4 vCPUs (AMD EPYC).", "Together these used 7.1 vCPU-minutes."]}}